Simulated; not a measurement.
{"material": "Pm-3m YPd₃(110) on P6₃/mmc MnBi(10-10)", "family": "joints between two conductors", "design": {"substrate": "MnBi", "film": "YPd3", "fit": 1}, "method": "One abrupt interface between two stoichiometric slabs in vacuum, at 0 K, with the film strained to the substrate. Indices are on the axes of each space group's standard setting. Each crystal was relaxed beforehand in r²SCAN+rVV10 in VASP. The learned potential PET-MAD ranked its faces and endings, and with D3 chose the arrangement, and but for magnetic metals and some other magnets set the film's thinning and inner displacements and each slab's far face, which DFT holds as they are. r²SCAN+rVV10 in our DFT code (PAW, 480 eV, dipole correction) relaxed up to 6 Å on each side of the interface, and the same atoms of each slab alone, for up to three pairs of endings. The values are those of the pair with the highest work of separation less the cost of its two cuts, which is the potential's less what the bare slabs gain in DFT.", "check_against_measurements": {"summary": "The works were compared with published values for 30 pairs. The 6 pairs of solid elements, whose values rest on estimated surface energies, were 0.27 J/m² off (root mean square), but the 24 of a metal on a carbide, nitride or boride, mostly measured as liquid drops and then raised by 28% (the median by which the solid metals' calculated surface energies exceed their liquids' measured surface tensions), were 1.3 J/m² too high on average, and their differences hardly beat predicting none (1.15 against 1.26 J/m²). The work functions of 41 faces, nearly all of elements, were 0.31 eV off, and 0.11 eV too low on average. Works between other compounds, and the distance, are unchecked. About a fifth of the library was added after this comparison: most of its magnets, ordered alloys and semimetals, every crystal of over 24 atoms, and those with Pr, Nd or a noble gas.", "properties": {"work of separation": {"bar": "missed, with an error in a change of 1.18 J/m², against a bar of 0.45 and 1.44 for predicting no change", "least_change_taken_as_resolved": "1.45 J/m²"}, "contact potential": {"bar": "missed, with an error in a change of 0.41 eV, against a bar of 0.30 and 0.82 for predicting no change", "least_change_taken_as_resolved": "0.45 eV"}}}, "warnings": ["r²SCAN often makes a magnetic metal's moments too large, as it may MnBi's.", "Nothing tests how far the two crystals would react in time, or whether this interface could be grown. Other faces, endings or oxygen contents can give very different values."], "substrate": {"formula": "MnBi", "space_group": "P6_3/mmc", "lattice_lengths_A": [4.28, 4.28, 5.998], "face": "(10-10)", "cells_in_the_ending": 1, "outer_planes_before_relaxing": "Bi, Mn₂ at 1.2 Å, Bi at 2.5 Å", "on_the_relaxed_bare_face": "each element's outermost atom lies at a depth of 0.0 Å for Bi and 1.3 Å for Mn", "bare_work_function_eV": 4.42}, "film": {"formula": "YPd3", "space_group": "Pm-3m", "lattice_lengths_A": [4.083, 4.083, 4.083], "face": "(110)", "cells_in_the_ending": 1, "outer_planes_before_relaxing": "Pd, YPd at 1.4 Å, Pd₂ at 2.9 Å (the cut goes through a plane of Pd₂, and leaves it partly filled, with Pd)", "on_the_relaxed_bare_face": "each element's outermost atom lies at a depth of 0.0 Å for Pd and 1.1 Å for Y", "note": "The lattice lengths are the unstrained crystal's, and the bare levels the strained film's.", "bare_work_function_eV": 3.95}, "fit": "1 cell of YPd₃(110) on 1 of MnBi(10-10), with [001] along [1-210], in 25.7 Å² and 32 atoms; the film is strained by +4.8% and +3.9% in the plane and −2.8% along its normal", "values": {"work_of_separation_J_per_m2": 2.65, "shortest_distance_across_A": 2.79, "contact_potential_eV": -0.46}, "standard_errors": {"work_of_separation_J_per_m2": 0.14, "contact_potential_eV": 0.24, "shortest_distance_across_A": 0.1}, "definitions": {"work_of_separation_J_per_m2": "The energy to part the interface into two relaxed slabs, with the film still strained.", "shortest_distance_across_A": "The shortest distance between an atom of the substrate and one of the film.", "contact_potential_eV": "The film's work function less the substrate's, on the bare faces that join.", "standard_errors": "Rough allowances for tied endings, a field in a slab, charge in r²SCAN's bands or a semimetal's gap on the k-mesh. They aren't statistical, and leave out the method's own error."}, "search": ["the learned potential PET-MAD, with D3's dispersion, relaxed 30 placings of 3 pairs of endings, and has a work of separation of 2.88 J/m² for this one", "MnBi ends, before relaxing and in one cell of its face, in Bi, Mn₂ at 1.2 Å, Bi at 2.5 Å", "YPd₃ ends, before relaxing and in one cell of its face, in Pd, YPd at 1.4 Å, Pd₂ at 2.9 Å (the cut goes through a plane of Pd₂, and leaves it partly filled, with Pd)", "the potential has no spin, and was given Ti in place of Mn", "in the search, magnetic MnBi kept its bulk's structure throughout"], "other_endings": ["in the same DFT with YPd₃ ending in Pd₂, YPd at 1.4 Å, Pd₂ at 2.9 Å, which ranks 0.19 J/m² behind: contact potential +0.01 eV and work of separation 2.37 J/m², with a bare work function of 4.43 eV for YPd₃ and Pd–Mn nearest across (its joined cell's furthest atom, of Mn, moved 0.45 Å)", "in the same DFT with YPd₃ ending in YPd, Pd₂ at 1.4 Å, YPd at 2.9 Å, which ranks 0.64 J/m² behind: contact potential −1.05 eV and work of separation 1.92 J/m², with a bare work function of 3.37 eV for YPd₃ and Pd–Bi nearest across (its joined cell's furthest atom, of Bi, moved 0.30 Å)", "another pair of endings ties with the first, in this ranking or in the potential's alone, so its values could have come first"], "bonding": "shortest distance across 2.79 Å (Pd–Mn, the film's atom first); contacts within 1.17 times their covalent radii and 0.7 Å of both atoms' shortest: Pd–Mn 19.5 per nm² at 2.79–2.98 Å, Pd–Bi 23.4 per nm² at 2.82–3.07 Å, Y–Mn 3.9 per nm² at 3.16 Å, Y–Bi 7.8 per nm² at 3.26 Å", "magnetism": ["bulk MnBi is ferromagnetic, with 4.0 µB on Mn and 3.9 µB for each formula unit, which came lowest from 6 collinear starts in VASP's r²SCAN before it was relaxed, by 113 meV for each magnetic atom; longer and non-collinear orders weren't tried, and the real crystal's may differ", "in our DFT code's spheres, which differ from VASP's, its magnetic atoms nearest the interface have 4.2 µB on Mn, against 4.2 µB on Mn at the bare face; inside the slab they have 4.1 µB on Mn", "with spins started as in the bulk, the joined cell has 31.9 µB, and its parts 31.5"], "moments_of_the_structures_atoms_bohr_magnetons": [-0.24, 4.21, 4.21, -0.17, -0.17, 4.07, 4.07, -0.16, -0.16, 4.05, 4.03, -0.16, -0.14, 4.18, 4.18, -0.05, 0.0, -0.0, -0.0, -0.0, -0.0, -0.0, -0.0, 0.0, 0.0, 0.01, 0.0, 0.01, -0.0, 0.0, 0.05, 0.08], "structure": {"cell_A": [[4.28, 0.0, 0.0], [0.0, 5.998, 0.0], [0.0, 0.0, 38.4]], "symbols": "Bi Mn Mn Bi Bi Mn Mn Bi Bi Mn Mn Bi Bi Mn Mn Bi Pd Y Pd Pd Pd Y Pd Pd Pd Y Pd Pd Pd Y Pd Pd", "substrate_atoms": 16, "positions_from_the_learned_potential_A": [[0.0, 1.5, 6.79], [2.14, 0.0, 8.02], [2.14, 3.0, 8.02], [4.28, 4.5, 9.26], [2.14, 1.5, 10.5], [4.28, 0.0, 11.73], [4.28, 3.0, 11.73], [2.14, 4.5, 12.97], [0.0, 1.5, 14.2], [2.14, 0.0, 15.44], [2.14, 3.0, 15.44], [4.28, 4.5, 16.67], [2.14, 1.5, 17.91], [0.0, 0.0, 19.14], [0.0, 3.0, 19.14], [2.14, 4.5, 20.38], [2.12, 4.98, 31.61], [4.27, 3.16, 30.56], [4.27, 0.14, 30.38], [2.13, 1.56, 29.2], [2.13, 4.47, 29.03], [4.27, 0.03, 27.68], [4.27, 2.99, 27.75], [2.13, 4.52, 26.31], [2.13, 1.52, 26.31], [4.27, 3.03, 24.93], [4.27, 0.02, 24.94], [2.13, 1.56, 23.53], [2.14, 4.51, 23.48], [0.0, 0.09, 22.28], [0.0, 2.97, 22.0], [2.15, 1.56, 20.68]], "relaxed_positions_A": [[0.0, 1.5, 6.79], [2.14, 0.0, 8.02], [2.14, 3.0, 8.02], [4.28, 4.5, 9.26], [2.14, 1.5, 10.5], [4.28, 0.0, 11.73], [4.28, 3.0, 11.73], [2.14, 4.5, 12.97], [0.0, 1.5, 14.2], [2.14, -0.03, 15.42], [2.14, 3.02, 15.4], [4.28, 4.46, 16.73], [2.14, 1.5, 17.81], [-0.0, 0.03, 19.13], [-0.0, 2.9, 19.26], [2.14, 4.39, 20.6], [2.13, 5.04, 31.62], [4.28, 3.22, 30.57], [4.28, 0.2, 30.39], [2.14, 1.62, 29.2], [2.14, 4.53, 29.04], [4.28, 0.09, 27.69], [4.28, 3.05, 27.75], [2.14, 4.58, 26.32], [2.14, 1.58, 26.32], [4.28, 3.09, 24.96], [4.28, 0.08, 24.94], [2.14, 1.61, 23.51], [2.14, 4.58, 23.51], [-0.0, 0.17, 22.29], [-0.0, 3.03, 22.05], [2.14, 1.46, 20.63]], "largest_force_eV_per_A": 0.049}, "run_times": ["structure search with the learned potential PET-MAD and D3 (32 atoms): 104 s on 16 vCPUs (AMD EPYC).", "r²SCAN+rVV10 relaxation of a slab in our DFT code, 7 runs (16 to 32 atoms): 32 to 387 s each on 16 vCPUs (AMD EPYC, Intel Xeon).", "r²SCAN+rVV10 single point of a slab in our DFT code, 7 runs (16 to 32 atoms): 21 to 252 s each on 16 vCPUs (AMD EPYC, Intel Xeon)."]}